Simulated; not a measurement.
{"formula": "Pd2PtAg2Au2", "space_group": "C2/m", "property": "Bader charges", "method": {"name": "r²SCAN, with Bader's analysis of the density", "program": "our DFT code", "known_error": "In our tests on over 100 crystals, our DFT code's and VASP's mean charges of an element differed by 0.01 e in the median, and by about 0.3 e at most, in perchlorates, where our DFT code's match a calculation with all the electrons."}, "notes": ["A Bader charge is not an oxidation state: in a salt it's usually smaller, and in an alloy it also counts how the atoms share the space.", "Our own script averages the atoms' charges, and gives any maximum of the density on a bond between two like atoms of a non-metal or metalloid to those atoms.", "Electrons between the atoms, as in an electride, count as an atom's unless the density has a maximum there.", "The values leave out spin–orbit coupling."], "structure": {"cell": {"a": 8.921, "b": 4.076, "c": 6.344, "beta": 98.57}, "sites": [["Pd", "4i", 0.283, 0, 0.8611], ["Pt", "2a", 0, 0, 0], ["Ag", "4i", 0.4308, 0, 0.2798], ["Au", "4i", 0.1443, 0, 0.423]], "relaxed_in": "r²SCAN", "starting_structure": "a calculated one from the Alexandria database"}, "values": {"mean_charges_e": {"Pd": 0.01, "Pt": -0.26, "Ag": 0.25, "Au": -0.13}, "mean_basin_volumes_Å3": {"Pd": 15.5, "Pt": 17.9, "Ag": 14.8, "Au": 17.8}}, "ground_state": {"method": "r²SCAN", "program": "our DFT code", "energy_above_hull_meV_per_atom": 39, "magnetic_order": "none"}, "run_times": {"this_property": ["Our DFT code, r²SCAN single point with Bader charges (7 atoms, 784 k-points): 14 s on 16 vCPUs (AMD EPYC)."]}}